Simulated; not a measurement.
{"formula": "Eu2O2(CO3)", "space_group": "Cmcm", "property": "relaxed structure and formation energy", "method": {"name": "r²SCAN", "program": "dft", "known_error": "On oxides and halides in our tests, it missed measured formation enthalpies by 0.07 eV per atom and volumes by 1% on average. Its competing phases and elements may have used any of our builds. Put on one zero, their energies agreed within 0.13 meV per atom in nine of ten, but about one magnetic run in fifty ended in another state."}, "notes": ["A learned potential took the relaxation's first steps, and DFT finished it. No distortion of lower symmetry was looked for, except any that an order of spins or orbitals brings, so the crystal may be unstable against one.", "The hull is built from a list of measured and predicted phases of these elements, in the same method. Most of those were relaxed by a learned potential and then loosely by DFT, which in a few left the potential's cell as it was.", "A label such as O1 counts that element's sites, in the structure's order.", "r²SCAN puts Eu's filled 4f levels too high, which narrows the gap of a compound of divalent Eu or closes it, and its volume can be 5% too small. It also binds trivalent Eu too weakly, by about 0.6 eV for each Eu atom beyond its usual error, in our test against measurement.", "Beside the open 4f shell of trivalent Ce, Eu or Yb, the gap in r²SCAN usually opens at the 4f levels, and was 4 to 8 times too narrow in our tests on five oxides.", "r²SCAN can choose the wrong magnetic order, or give one to a crystal that really has none."], "caution": "Some of these results are doubtful; see the notes after them.", "structure": {"cell": {"a": 3.885, "b": 6.925, "c": 15.329}, "sites": [["Eu", "8f", 0, 0.1673, 0.094], ["C", "4c", 0, 0.4224, 0.25], ["O", "4c", 0, 0.2382, 0.25], ["O", "8f", 0, 0.1648, 0.5563], ["O", "8f", 0, 0.4909, 0.6758]], "relaxed_in": "r²SCAN", "before_relaxation": {"source": "a calculated one, made by putting other elements into a structure from the Materials Project or the Crystallography Open Database and relaxing it with the learned potential PET-OMat", "space_group": "Cmcm", "cell": {"a": 3.935, "b": 7.061, "c": 15.537}, "sites": [["Eu", "8f", 0, 0.1675, 0.0936], ["C", "4c", 0, 0.425, 0.25], ["O", "4c", 0, 0.2426, 0.25], ["O", "8f", 0, 0.1645, 0.555], ["O", "8f", 0, 0.489, 0.676]]}}, "values": {"formation_energy_eV_per_atom": -2.635, "energy_above_hull_meV_per_atom": 0, "cohesive_energy_eV_per_atom": 5.91, "band_gap_eV": 0.31, "gap_is_direct": true, "least_direct_gap_eV": 0.31, "density_g_per_cm3": 6.38, "volume_Å3_per_atom": 12.89, "magnetic_order": "ferromagnetic", "kind_of_order_is_decided_in_this_method": false, "net_moment_μB_per_formula_unit": 12.0, "dimensions_of_bonding": 3, "is_polar": false, "nearest_neighbours_Å": {"C–O": 1.28, "Eu–O": 2.3}, "neighbours": {"Eu": "8 O at 2.30 to 2.68 Å [EuO₈ cube]", "C": "3 O (1 at 1.28 and 2 at 1.29 Å)", "O1": "1 C at 1.28 Å and 2 Eu at 2.44 Å", "O2": "4 Eu (1 at 2.30, 2 at 2.34 and 1 at 2.37 Å)", "O3": "1 C at 1.29 Å and 3 Eu (2 at 2.56 and 1 at 2.68 Å)"}, "shortest_distances_of_other_pairs_Å": {"Eu–C": 2.97, "Eu–Eu": 3.66}, "lowest_mixture_of_other_formulas": [{"formula": "Eu2(CO3)3", "space_group": "C2", "share_of_atoms": 0.583, "formation_energy_eV_per_atom": -2.18, "structure_is_by_analogy": true}, {"formula": "Eu2O3", "space_group": "Ia-3", "share_of_atoms": 0.417, "formation_energy_eV_per_atom": -3.137}], "energy_above_that_mixture_meV_per_atom": -56}, "notes_on_the_results": {"notes": ["Through its 8 O, Eu shares edges with 9 Eu and 1 C, and corners with 1 Eu and 2 C. Through its 3 O, C shares edges with 2 Eu, and corners with 4 Eu.", "The formation energy is relative to distorted bcc Eu (antiferromagnetic in r²SCAN), graphite and O₂ molecules.", "Another structure of this formula, one built by analogy with a form of Dy₂CO₅, in space group Ama2, lies 1 meV per atom above the crystal, which counts as a tie, and has nearly the same volume.", "The relaxed crystal is itself among the listed phases, one built by analogy with a form of Nd₂CO₅.", "Its Eu has a moment of about 6 μB, which marks it as trivalent, or nearly so. The real trivalent ion has no moment in its ground state, since its orbital moment, which is left out here, cancels its spin. r²SCAN also puts its one empty majority-spin 4f level at or just above the Fermi level, which closes any real gap or makes it far too narrow.", "The magnetic order is undecided, since the lowest states are too close to rank with confidence.", "The gap depends on the order: in r²SCAN and on the same k-points, another state, with opposed spins and no net moment, has a gap that is 0.11 eV wider.", "The band gap is direct, at Γ. Both edges of the gap belong to the majority spin."]}, "run_times": {"relaxation_and_ground_state": ["The learned potential PET-OMat, first guess at the structure, which DFT may not use (16 atoms): 9 s on 4 vCPUs (Intel Xeon).", "r²SCAN single point, 5 runs (16 atoms, spin-polarised): from 22 s (128 k-points, light settings) to 58 s (120 k-points, light settings) on 4 vCPUs (Intel Xeon), summing to 3.0 min.", "r²SCAN single point, 14 runs (spin-polarised): from 5 s (16 atoms, 120 k-points, light settings) to 30 s (16 atoms, 192 k-points) on 16 vCPUs, summing to 3.2 min.", "r²SCAN relaxation (16 atoms, 120 k-points, spin-polarised, 6 steps): 16 s on 16 vCPUs (AMD EPYC).", "r²SCAN single point with band energies, 2 runs (16 atoms, 192 k-points, spin-polarised): 7 s (bands at 4 k-points) and 31 s (bands at 132 k-points) on 16 vCPUs (AMD EPYC).", "Together these used 79 vCPU-minutes."]}}